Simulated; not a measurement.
{"formula": "Rb2Pd3Se4", "space_group": "Fddd", "property": "self-trapping of a carrier as a small polaron", "of": {"carrier": "hole"}, "method": {"name": "r²SCAN+rVV10 supercell at one k-point, searched from several distortions in PBEsol, with the carrier's self-interaction avoided by taking its energy from an orbital of the distorted, neutral cell and its forces from a run with a twentieth of it, and corrected for the cell's size", "program": "VASP 6.6.1, with our DFT code for the permittivities, and pydefect 0.10.1 for the correction", "known_error": "In 34 cases in oxides and halides, of which only three were free holes, it agreed with measurement on whether a carrier traps itself."}, "notes": ["A starting distortion around a single atom was calculated for Se and Pd, and for no other element. Much of the valence-band top lies on Pd."], "caution": "The crystal's structure or ground state is in some doubt; see the notes after the results.", "values": {"trapping_energy_eV": 0.0}, "structure": {"origin_choice": 2, "cell": {"a": 6.36, "b": 11.051, "c": 26.861}, "sites": [["Rb", "16g", 0.125, 0.125, 0.5502], ["Pd", "8a", 0.125, 0.125, 0.125], ["Pd", "16g", 0.125, 0.125, 0.3746], ["Se", "32h", 0.1217, 0.2914, 0.0637]], "relaxed_in": "r²SCAN+rVV10", "starting_structure": "a calculated one from the Materials Project"}, "ground_state": {"method": "r²SCAN+rVV10", "program": "our DFT code", "energy_above_hull_meV_per_atom": 0, "magnetic_order": "none"}, "notes_on_the_results": {"notes": ["The supercell has 54 atoms, and its images lie 11.0 Å apart. In that cell, at one mean-value k-point, away from Γ, VASP relaxed five starting distortions with PBEsol, and then with r²SCAN+rVV10 the lowest that stayed localised and the likeliest that didn't. In r²SCAN+rVV10, at that k-point, the undistorted cell's highest filled orbital is 52% on Se and 48% on Pd, counting only what lies within spheres about the atoms. The hole's level is the energy of the highest filled orbital of the distorted, neutral cell.", "A localised hole is only metastable, and costs 0.01 eV more than a free one at the valence-band top. So the trapping energy is given as 0, though that cost is within this method's error. Its level lies 0.16 eV above that edge, and the distortion costs 0.17 eV.", "12% of its orbital is on one Pd, with 16% in all on two more Pd and 14% in all on two Se nearby. The first Pd's 4 bonds to Se, of 2.47 Å, hardly change.", "These energies already include pydefect's correction for the cell's small size, mostly for the ions' polarisation beyond it. It lowers the hole's energy by 0.06 eV and deepens its level by 0.13 eV, but those parts depend on the supercell, and only the totals belong to the crystal. The correction uses a high-frequency permittivity of 5.9 to 7.9 by axis, and a static permittivity of 8.7 to 10.7 by axis.", "The remaining notes are on the crystal's structure and ground state.", "At its size, the gap in r²SCAN+rVV10 is typically 20 to 40% too narrow, by our tests, and can be under half the real one."]}, "run_times": {"this_property": ["Our DFT code, r²SCAN single point, 2 runs (18 atoms): 17 s (20 k-points) and 32 s (96 k-points) on 4 vCPUs (AMD EPYC).", "Our DFT code, r²SCAN single point with band energies, 3 runs (18 atoms, 20 k-points): from 12 s (bands at 34 k-points) to 15 s (bands at 43 k-points) on 16 vCPUs (AMD EPYC), summing to 40 s.", "Our DFT code, r²SCAN DFPT Γ-point phonons, permittivity and Born charges with their ground state (18 atoms, 75 k-points, further k-points of its own for the field's response): 2.0 min on 16 vCPUs (AMD EPYC).", "pydefect, finite-size charge corrections, 4 runs: 2 to 4 s each on 4 vCPUs (AMD EPYC), summing to 14 s."]}}